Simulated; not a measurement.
{"formula": "CoPd2O6", "space_group": "P-31m", "property": "magnetocrystalline anisotropy and orbital moments", "method": {"name": "r²SCAN with spin–orbit coupling, by second variation with a local stand-in for r²SCAN's exchange–correlation kernel in the spins' response", "program": "dft", "known_error": "Our tests hardly cover such a crystal, and so don't give its error."}, "notes": ["These values belong to the calculated collinear order, which may well not be the real one, and another order would have others.", "Spin–orbit coupling is added to the collinear state by second variation. In r²SCAN the spin moments within atomic spheres are Co ±0.79 μB. This calculation leaves out the U, so its moments and gap differ from the ground state's. Without spin–orbit coupling, and on a rough k-mesh, the gap is about 0.7 eV.", "Orbital moments are means over a site's atoms, within atomic spheres, in second variation, and positive where parallel to the atom's spin.", "The finest k-mesh has 720 points, with 113 empty bands and a smearing of 0.05 eV.", "The anisotropy is for 0 K, and includes the dipolar energy. We haven't tested the orbital moments against measurements.", "The remaining notes are on the crystal's structure and ground state.", "In our tests on oxides, the gap in r²SCAN with a U missed measured ones by 0.5 eV on average, and was about as often too wide as too narrow.", "r²SCAN+U+rVV10 can choose the wrong magnetic order, or give one to a crystal that really has none."], "caution": "Some of these results are doubtful; see the notes after them.", "values": {"anisotropy_constant_MJ_per_m3": 0.28, "anisotropy_energy_meV_per_magnetic_atom": 0.17, "easy_axis": "[−0.01 0 1]", "hard_axis": "[1 0 0.02]", "direction_is_clear_of_the_known_error": null, "orbital_moments_μB": {"spins along [−0.01 0 1]": {"Co": 0.013}, "spins along [120]": {"Co": 0.056}}}, "structure": {"cell": {"a": 5.148, "c": 4.226}, "sites": [["Co", "1a", 0, 0, 0], ["Pd", "2c", "1/3", "2/3", 0], ["O", "6k", 0.3193, 0, 0.2248]], "relaxed_in": "r²SCAN+U+rVV10 (U = 2.3 eV on Co)", "starting_structure": "a calculated one from the Alexandria database"}, "ground_state": {"method": "r²SCAN+U+rVV10", "program": "dft", "energy_above_hull_meV_per_atom": 100, "magnetic_order": "antiferromagnetic"}, "notes_on_the_results": {"notes": ["In the calculated order, spins are opposed in all of the Co–Co pairs at 4.23 Å and in 2/3 at 5.15 Å. The real crystal's pattern can be another.", "These values may be far off, even in sign, since it is an insulator whose Co has 3 of one spin's d orbitals, and 2 of the other's, over 80% full.", "The easiest direction comes out as [−0.01 0 1]. Spins along [120] cost 0.171 meV per magnetic atom more, and along [1 0 0.02], the hardest, 0.233. The barrier between the first two is K = 0.282 MJ/m³, to within about 0.001 from the k-points and their smearing. In our tests on insulators semilocal functionals have missed by as much as this K, so which direction is easiest is in some doubt. The order has less symmetry than the crystal, and this is for the domain whose spins are reversed by the shortest step along [110] and kept by that along a.", "In meV per magnetic atom, the energy along [120] less that along [−0.01 0 1] is made of +0.172 from spin–orbit coupling in second variation and −0.001 from the dipolar fields of every atom's moment, an anion's too (without a sample's shape). Half the change in each element's spin–orbit energy is Co +0.125, Pd +0.027, O +0.019. That splits what two elements cause together equally between them, and would add up to the first part if second order were exact.", "The DFT code's own check of how the spins respond is poor here, so second variation may be far off a self-consistent result."]}, "run_times": {"this_property": ["r²SCAN single point with force-theorem magnetic anisotropy, 6 runs (18 atoms, spin-polarised): from 22 s (45 k-points) to 1.7 min (90 k-points, 720-point k-mesh for the non-self-consistent bands) on 16 vCPUs (AMD EPYC), summing to 5.4 min.", "pymatgen, Ewald sums of magnetic dipoles: 1 s on 4 vCPUs (AMD EPYC).", "Together these used 86 vCPU-minutes."]}}